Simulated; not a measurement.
{"formula": "C9H13N5S2", "space_group": "P-1", "property": "Bader charges", "method": {"name": "r²SCAN+rVV10, with Bader's analysis of the density", "program": "our DFT code", "known_error": "In our tests on over 100 crystals, our DFT code's and VASP's mean charges of an element differed by 0.01 e in the median, and by about 0.3 e at most, in perchlorates, where our DFT code's match a calculation with all the electrons."}, "notes": ["Sites are numbered by element in the order of the structure's list, and are given only where an element's atoms differ by 0.05 e or more.", "A Bader charge is not an oxidation state: in a salt it's usually smaller, and in an alloy it also counts how the atoms share the space.", "Our own script averages the atoms' charges, and gives any maximum of the density on a bond between two like atoms of a non-metal or metalloid to those atoms.", "The remaining notes are on the crystal's structure and ground state.", "In a crystal of molecules, the gap in r²SCAN+rVV10 was typically 35 to 45% narrower than by G₀W₀ in our tests."], "values": {"mean_charges_e": {"C": 0.49, "H": 0.18, "N": -1.32, "S": -0.11}, "charges_of_unlike_sites_e": {"C1": 0.0, "C2": 1.03, "C3": 0.36, "C4": -0.02, "C5": 1.03, "C6": 0.83, "C7": 0.0, "C8": 0.36, "C9": 0.83, "H1": 0.04, "H2": 0.49, "H3": 0.07, "H4": 0.49, "H5": 0.04, "H6": 0.06, "H7": 0.07, "H8": 0.04, "H9": 0.06, "H10": 0.47, "H11": 0.48, "H12": 0.06, "H13": 0.03, "N1": -1.36, "N2": -1.31, "N3": -1.31, "N4": -1.32, "N5": -1.32}, "mean_basin_volumes_Å3": {"C": 8.7, "H": 5.3, "N": 12.8, "S": 30.7}}, "structure": {"cell": {"a": 5.807, "b": 9.292, "c": 10.934, "alpha": 89.26, "beta": 73.73, "gamma": 75.2}, "sites": [["C", "2i", 0.0314, 0.2321, 0.3378], ["C", "2i", 0.0994, 0.0767, 0.3208], ["C", "2i", 0.1273, 0.6124, 0.0715], ["C", "2i", 0.1538, 0.6906, 0.7135], ["C", "2i", 0.1666, 0.9201, 0.8015], ["C", "2i", 0.1843, 0.1491, 0.9115], ["C", "2i", 0.2594, 0.7653, 0.7829], ["C", "2i", 0.2739, 0.5984, 0.3575], ["C", "2i", 0.3495, 0.8421, 0.3841], ["H", "2i", 0.0134, 0.5519, 0.1381], ["H", "2i", 0.0595, 0.8129, 0.331], ["H", "2i", 0.1171, 0.2881, 0.3917], ["H", "2i", 0.1334, 0.8261, 0.1354], ["H", "2i", 0.1114, 0.5633, 0.3525], ["H", "2i", 0.1296, 0.582, 0.9753], ["H", "2i", 0.2176, 0.5701, 0.6977], ["H", "2i", 0.3158, 0.5802, 0.0798], ["H", "2i", 0.3242, 0.5598, 0.4436], ["H", "2i", 0.3556, 0.0533, 0.4216], ["H", "2i", 0.4011, 0.9408, 0.9075], ["H", "2i", 0.4065, 0.7075, 0.8226], ["H", "2i", 0.4302, 0.5487, 0.2745], ["N", "2i", 0.0053, 1.0038, 0.2511], ["N", "2i", 0.0328, 0.7713, 0.1], ["N", "2i", 0.2123, 0.759, 0.3576], ["N", "2i", 0.2579, -0.0002, 0.875], ["N", "2i", 0.2738, 0.9936, 0.3768], ["S", "2i", 0.368, 0.2248, 0.972], ["S", "2i", 0.3925, 0.2317, 0.5698]], "relaxed_in": "r²SCAN+rVV10", "starting_structure": "a measured one from the Crystallography Open Database"}, "ground_state": {"method": "r²SCAN+rVV10", "program": "our DFT code", "energy_above_hull_meV_per_atom": 137, "magnetic_order": "none"}, "run_times": {"this_property": ["Our DFT code, r²SCAN+rVV10 single point with Bader charges (58 atoms, 84 k-points): 33 s on 16 vCPUs (AMD EPYC)."]}}